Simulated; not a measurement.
{"formula": "YMgAlSe4", "space_group": "Imma", "property": "point defect", "of": {"defect": "Sc on Mg's site"}, "method": {"name": "HSE06 supercell at one k-point, with the atoms held where r²SCAN+rVV10 left them after a search in PBEsol, and corrected for its size", "program": "VASP 6.6.1, with our DFT code for the band gap and the permittivities, and pydefect 0.10.1 for the correction"}, "notes": ["Charges from +1 to −1 were calculated, in a supercell of 56 atoms whose images lie 11.1 Å apart. There, at one mean-value k-point, away from Γ, VASP relaxed ten defect structures with PBEsol, and then, with r²SCAN+rVV10, the best at each charge that the defect held. A relaxation stops, often at its first step in the second functional, once it is predicted to gain under 4 meV more in the first or 8 meV in the second, and that gain is counted. One that runs out of steps may have up to 50 meV left. The size correction (after Kumagai and Oba) uses a static permittivity of 11.8 to 13.5 by axis.", "Only the nearest neighbours are listed, so longer bonds may be left out.", "A shallow level's depth isn't the hybrid's own, since the model takes its mass and permittivity from the study in r²SCAN."], "caution": "Some of these results are doubtful; see the notes after them.", "structure": {"cell": {"a": 7.867, "b": 7.874, "c": 11.121}, "sites": [["Y", "4c", 0.25, 0.25, 0.25], ["Mg", "4a", 0, 0, 0], ["Al", "4e", 0, 0.25, 0.619], ["Se", "8h", 0, 0.0065, 0.7524], ["Se", "8i", 0.2408, 0.25, 0.9963]], "relaxed_in": "r²SCAN+rVV10", "starting_structure": "a calculated one from the Alexandria database"}, "values": {"host_band_gap_eV": 1.4, "stable_charges": [1, 0], "transition_levels": [{"charges": "+1/0", "above_valence_band_eV": 1.37, "below_conduction_band_eV": 0.02, "kind": "shallow donor"}]}, "ground_state": {"method": "r²SCAN+rVV10", "program": "our DFT code", "energy_above_hull_meV_per_atom": 58, "magnetic_order": "none"}, "notes_on_the_results": {"notes": ["VASP then ran HSE06 on two of the defect's structures and on the perfect cell, with the atoms held. Those are the states that were stable in r²SCAN or might become so, with any other spin that lay lowest in PBEsol but that neither of the two could hold, and the hybrid hasn't tested any other charge. The valence-band top is the perfect cell's highest level, moved by r²SCAN's step from its k-point to the true top, and the gap of 1.4 eV is HSE06's by our DFT code.", "As the Fermi level rises through the gap, the defect's charge goes from +1 to 0. (+1/0) is shallow: no deeper state of its electron was found, and a hydrogen-like model with a calculated band mass of 0.26 free-electron masses binds it by roughly 0.023 eV. No negative state was found to be stable in the gap.", "Counting from the valence-band top, the study from r²SCAN+rVV10's energies, in the same gap, has (+1/0) shallow, about 0.023 eV from the conduction-band bottom by a hydrogen-like model.", "At a charge of +1, it has 6 Se at 2.73 Å, where Mg had 6 Se at 2.74 Å.", "Where Sc has a partly filled d or f shell, its levels are less sure, since its structures and spins come from semilocal functionals, and a hybrid too can misplace such a shell. At a charge of −1 the extra electrons spread widely from each of the search's usual starting structures that settled in PBEsol, whose conduction band lies too low. So four distorted starting structures were relaxed again at a k-point where that band lies 0.71 eV higher. None gave a settled structure with those electrons localised in the gap. A DX centre isn't ruled out.", "The remaining notes are on the crystal's structure and ground state.", "At its size, the gap in r²SCAN+rVV10 is typically 20 to 40% too narrow, by our tests, and can be under half the real one."], "on_the_method": {"known_error": "Twenty donors' levels were 0.13 eV from measured ones on average, but the eight deeper than 0.1 eV were 0.3 off and the worst 1.2."}}, "run_times": {"this_property": ["Our DFT code, r²SCAN single point, 2 runs (14 atoms): 8 s (3×3×3 k-mesh) and 18 s (5×5×5 k-mesh) on 4 vCPUs (AMD EPYC).", "Our DFT code, r²SCAN single point with band energies (14 atoms, 3×3×3 k-mesh, bands at 47 k-points): 10 s on 16 vCPUs (AMD EPYC).", "Our DFT code, r²SCAN single point with band energies, 2 runs (14 atoms): 11 s (3×3×3 k-mesh, bands at 5 k-points) and 13 s (4×4×4 k-mesh, bands at 4 k-points) on 4 vCPUs.", "Our DFT code, HSE06 single point (14 atoms, 48 k-points): 2.2 min on 16 vCPUs (Intel Xeon).", "Our DFT code, r²SCAN DFPT Γ-point phonons, permittivity and Born charges with their ground state (14 atoms, 72 k-points, further k-points of its own for the field's response): 60 s on 16 vCPUs (AMD EPYC).", "pydefect, finite-size charge corrections, 11 runs: 2 s each on 4 vCPUs, summing to 22 s.", "Its runs, timed or not, include those on the perfect crystal, and the semilocal search for the defect's structures."]}}